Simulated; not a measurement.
{"formula": "Ba2NpI8", "space_group": "C2/m", "property": "relaxed structure and formation energy", "method": {"name": "r²SCAN+U (U = 1 eV on Np)", "program": "dft", "known_error": "On 18 oxides and halides of Np and Pu in our tests, each left out of the fit of its elements' energies, it missed measured formation enthalpies by 0.04 eV per atom on average, but, partly against estimated enthalpies, it put some halides 0.05 to 0.27 too low."}, "notes": ["A learned potential took the relaxation's first steps, and DFT finished it. No distortion of lower symmetry was looked for, except any that an order of spins or orbitals brings, so the crystal may be unstable against one.", "The values with spin–orbit coupling rest on a further run, with no atom moved and the spins started along c. All the others leave it out.", "The hull is built from a list of measured and predicted phases of these elements, in the same method. Most of those were relaxed by a learned potential and then loosely by DFT, which in a few left the potential's cell as it was.", "The energies of the metals with a U, and of O₂, F₂ and Cl₂, each have a shift that is fitted to measured formation enthalpies.", "In our tests on halides, partly against estimated enthalpies, the method favoured trivalent Np too much, by up to 0.25 eV per atom, which bears on the energy above the hull.", "A label such as I1 counts that element's sites, in the structure's order.", "The formation energy is relative to bcc Ba, Np's fitted energy and solid I₂.", "Our list of phases has no other structure of this formula, so none was compared.", "The moments on neptunium are the spins alone, without the orbital moment, which opposes the spin and is usually as large or larger. The real moments on neptunium, and their order, may be quite different, or they may vanish.", "Neptunium has no stable isotope, so this crystal is radioactive.", "Its gap is called direct or indirect in the zone of the magnetic cell, which is twice as large as the crystal's primitive cell and folds its bands.", "The formation energy isn't corrected for spin–orbit coupling.", "In our tests on NpO₂ and PuO₂, the gap in r²SCAN+U was 0.9 to 1.4 eV too narrow (against the measured gaps in McCleskey et al., J. Appl. Phys. 113, 013515, 2013).", "r²SCAN+U can choose the wrong magnetic order, or give one to a crystal that really has none."], "caution": "Some of these results are doubtful; see the notes after them.", "values": {"formation_energy_eV_per_atom": -1.579, "energy_above_hull_meV_per_atom": 89, "band_gap_eV": 1.25, "gap_is_direct": true, "least_direct_gap_eV": 1.25, "density_g_per_cm3": 4.47, "volume_Å3_per_atom": 51.61, "magnetic_order": "antiferromagnetic", "kind_of_order_is_decided_in_this_method": true, "net_moment_μB_per_formula_unit": 0.0, "band_gap_with_spin_orbit_eV": 1.21, "dimensions_of_bonding": 3, "is_polar": false, "nearest_neighbours_Å": {"Np–I": 3.0, "Ba–I": 3.32}, "neighbours": {"Ba": "8 I at 3.32 to 3.93 Å", "Np": "6 I (4 at 3.00 and 2 at 3.01 Å) [NpI₆ octahedron, angles 81 to 99°]", "I1": "1 Np at 3.01 Å and 1 Ba at 3.49 Å", "I2": "3 Ba (1 at 3.32 and 2 at 3.93 Å)", "I3": "1 Np at 3.00 Å and 2 Ba at 3.64 and 3.77 Å"}, "lowest_mixture_of_other_formulas": [{"formula": "BaI2", "space_group": "Pnma", "share_of_atoms": 0.545, "formation_energy_eV_per_atom": -2.09, "structure_is_from": "the Materials Project"}, {"formula": "NpI3", "space_group": "Cmcm", "share_of_atoms": 0.364, "formation_energy_eV_per_atom": -1.453, "structure_is_from": "the Materials Project"}, {"formula": "I2", "share_of_atoms": 0.091}], "energy_above_that_mixture_meV_per_atom": 89}, "structure": {"cell": {"a": 17.373, "b": 7.666, "c": 8.53, "beta": 91.92}, "sites": [["Ba", "4i", 0.1364, 0, 0.5453], ["Np", "2a", 0, 0, 0], ["I", "4i", 0.1706, 0, 0.9512], ["I", "4i", 0.3158, 0, 0.4214], ["I", "8j", 0.021, 0.2548, 0.2653]], "relaxed_in": "r²SCAN+U (U = 1 eV on Np)", "before_relaxation": {"source": "a calculated one from the Alexandria database", "space_group": "C2/m", "cell": {"a": 17.645, "b": 7.693, "c": 8.553, "beta": 91.49}, "sites": [["Ba", "4i", 0.1357, 0, 0.5426], ["Np", "2a", 0, 0, 0], ["I", "4i", 0.1679, 0, 0.9497], ["I", "4i", 0.3154, 0, 0.4283], ["I", "8j", 0.0201, 0.2544, 0.2649]]}}, "notes_on_the_results": {"notes": ["Through its 8 I, Ba shares faces with 1 Ba and 1 Np, edges with 2 Ba and 1 Np, and corners with 2 Ba. Through its 6 I, Np shares faces with 2 Ba, and edges with 2 Ba.", "Occupations of the f shells' natural orbitals, out of 1 for each spin, with U = 1 eV on Np: Np, majority 1.00 × 3, 0.26, 0.19, 0.15, 0.00 and minority 0.10, 0.09, 0.07, 0.02 × 3, 0.00. These 5f orbitals are found without spin–orbit coupling, which would mix them, so the real states are combinations of them.", "The electrons with a U may settle in several states, and this is the lowest that a search found in this cell."]}, "run_times": {"relaxation_and_ground_state": ["The learned potential PET-OMat, first guess at the structure, which DFT may not use (11 atoms): 10 s on 4 vCPUs (AMD EPYC).", "r²SCAN+U single point, 8 runs (spin-polarised): from 55 s (11 atoms, 15 k-points, light settings) to 2.3 min (11 atoms, 18 k-points) on 4 vCPUs (Intel Xeon), summing to 12 min.", "r²SCAN+U single point, 6 runs (22 atoms, spin-polarised, light settings): from 16 s (8 k-points) to 48 s (12 k-points) on 16 vCPUs, summing to 3.3 min.", "r²SCAN+U search for the lowest filling of the orbitals, 2 runs (spin-polarised, light settings): 1.7 min (22 atoms, 4 k-points) and 4.2 min (11 atoms, 6 k-points) on 4 vCPUs (Intel Xeon).", "r²SCAN+U relaxation, 4 runs (spin-polarised): from 81 s (11 atoms, 128 k-points, 2 steps) to 7.4 min (22 atoms, 64 k-points, 2 steps) on 16 vCPUs, summing to 14 min.", "r²SCAN+U single point with band energies, 3 runs (22 atoms, spin-polarised): from 2.6 min (8 k-points, bands at 11 k-points) to 10 min (64 k-points, bands at 74 k-points) on 16 vCPUs, summing to 15 min.", "r²SCAN+U+SOC single point with band energies (22 atoms, 8 k-points, bands at 11 k-points): 14 min on 32 vCPUs (Intel Xeon).", "Together these used 17 vCPU-hours."]}}